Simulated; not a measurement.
{"series": "Core levels after adsorption of HNMe2 on monoclinic ZrO₂(-111)", "what_changes": "how the surface is ended", "about": "These values are gathered from the members' own records, and the series may have further members that aren't given here. A pair of members is compared in the methods that have both. The methods disagree on it if two put it in opposite orders, each by more than any stated margin, and it's otherwise too close to tell if one is within that margin. Signs are counted likewise. A percentage is null where the mean size is within the margin. Agreement between methods doesn't show that they're right.", "quantities": [{"quantity": "N 1s binding energy from the clean face's vacuum level, in eV", "methods_and_checks": ["Plane-wave PAW DFT in VASP 6.6.1, as the difference of total energies with and without a core hole, corrected on a surface for the hole's periodic images. Each functional takes the same structure, which r²SCAN+rVV10 in our DFT code relaxed, mostly from a learned potential's proposal. Each element's binding energies are tied to one measured line, so the functionals' agreement on their size shows little, and it's their changes between members that test them. The runs have a frozen core, and on our test molecules r²SCAN's 2p shifts of Al, Si, P and S were on average 6 to 7% larger than all-electron PySCF's, by up to 0.6 eV, and some metals' were off by as large a share or more. A small shift whose initial- and final-state parts nearly cancel can be off by a larger one. A member with unlike atoms of an element gives the sort that its note names. Unless the quantity names an element, that atom can be of another element from one member to the next, as the one that binds comes first. Outside metals each face has its own zero, its vacuum level, so a change of binding energy between faces includes that of their potentials, and spectra wouldn't show it as it stands. Members can differ in their site and coverage, and their own records have the known errors."], "members": [{"member": "bare monoclinic ZrO₂(-111)", "note": "1s of N in HNMe2, bonded to H and 2 C, and to Zr of the surface; its sort is unchecked against measurements", "r²SCAN": 405.06, "HSE06": 405.13, "PBEsol": 405.12}, {"member": "hydroxylated monoclinic ZrO₂(-111), with 4.5 bridging OH per nm²", "note": "1s of N in HNMe2, bonded to H and 2 C, and to Zr of the surface; its sort is unchecked against measurements", "r²SCAN": 404.61, "HSE06": 404.69, "PBEsol": 404.66}], "agreement": {"margin": 0.1, "all methods": {"on_each_member's_sign": {"agree": 2, "disagree": 0}, "on_each_pair's_order": {"agree": 1, "disagree": 0}}, "HSE06 against r²SCAN": {"on_each_member's_sign": {"agree": 2, "disagree": 0}, "on_each_pair's_order": {"agree": 1, "disagree": 0}, "mean_difference": 0.075, "mean_absolute_difference_as_percent_of_the_mean_size": 0.0, "mean_absolute_difference_in_changes_between_members_as_percent_of_their_mean_size": 2.2}, "PBEsol against r²SCAN": {"on_each_member's_sign": {"agree": 2, "disagree": 0}, "on_each_pair's_order": {"agree": 1, "disagree": 0}, "mean_difference": 0.055, "mean_absolute_difference_as_percent_of_the_mean_size": 0.0, "mean_absolute_difference_in_changes_between_members_as_percent_of_their_mean_size": 2.2}}}, {"quantity": "shift from free HNMe2's N bonded to H and 2 C, in eV", "methods_and_checks": ["Plane-wave PAW DFT in VASP 6.6.1, as the difference of total energies with and without a core hole, corrected on a surface for the hole's periodic images. Each functional takes the same structure, which r²SCAN+rVV10 in our DFT code relaxed, mostly from a learned potential's proposal. Each element's binding energies are tied to one measured line, so the functionals' agreement on their size shows little, and it's their changes between members that test them. The runs have a frozen core, and on our test molecules r²SCAN's 2p shifts of Al, Si, P and S were on average 6 to 7% larger than all-electron PySCF's, by up to 0.6 eV, and some metals' were off by as large a share or more. A small shift whose initial- and final-state parts nearly cancel can be off by a larger one. A member with unlike atoms of an element gives the sort that its note names. Unless the quantity names an element, that atom can be of another element from one member to the next, as the one that binds comes first. Outside metals each face has its own zero, its vacuum level, so a change of binding energy between faces includes that of their potentials, and spectra wouldn't show it as it stands. Members can differ in their site and coverage, and their own records have the known errors."], "members": [{"member": "bare monoclinic ZrO₂(-111)", "note": "1s of N in HNMe2, bonded to H and 2 C, and to Zr of the surface; counted from free HNMe2's N bonded to H and 2 C; its sort is unchecked against measurements", "r²SCAN": 0.2, "HSE06": 0.25, "PBEsol": 0.16}, {"member": "hydroxylated monoclinic ZrO₂(-111), with 4.5 bridging OH per nm²", "note": "1s of N in HNMe2, bonded to H and 2 C, and to Zr of the surface; counted from free HNMe2's N bonded to H and 2 C; its sort is unchecked against measurements", "r²SCAN": -0.25, "HSE06": -0.19, "PBEsol": -0.3}], "agreement": {"margin": 0.1, "all methods": {"on_each_member's_sign": {"agree": 2, "disagree": 0}, "on_each_pair's_order": {"agree": 1, "disagree": 0}}, "HSE06 against r²SCAN": {"on_each_member's_sign": {"agree": 2, "disagree": 0}, "on_each_pair's_order": {"agree": 1, "disagree": 0}, "mean_difference": 0.055, "mean_absolute_difference_as_percent_of_the_mean_size": 24.4, "mean_absolute_difference_in_changes_between_members_as_percent_of_their_mean_size": 2.2}, "PBEsol against r²SCAN": {"on_each_member's_sign": {"agree": 2, "disagree": 0}, "on_each_pair's_order": {"agree": 1, "disagree": 0}, "mean_difference": -0.045, "mean_absolute_difference_as_percent_of_the_mean_size": 20.0, "mean_absolute_difference_in_changes_between_members_as_percent_of_their_mean_size": 2.2}}}, {"quantity": "C 1s binding energy from the clean face's vacuum level, in eV", "methods_and_checks": ["Plane-wave PAW DFT in VASP 6.6.1, as the difference of total energies with and without a core hole, corrected on a surface for the hole's periodic images. Each functional takes the same structure, which r²SCAN+rVV10 in our DFT code relaxed, mostly from a learned potential's proposal. Each element's binding energies are tied to one measured line, so the functionals' agreement on their size shows little, and it's their changes between members that test them. The runs have a frozen core, and on our test molecules r²SCAN's 2p shifts of Al, Si, P and S were on average 6 to 7% larger than all-electron PySCF's, by up to 0.6 eV, and some metals' were off by as large a share or more. A small shift whose initial- and final-state parts nearly cancel can be off by a larger one. A member with unlike atoms of an element gives the sort that its note names. Unless the quantity names an element, that atom can be of another element from one member to the next, as the one that binds comes first. Outside metals each face has its own zero, its vacuum level, so a change of binding energy between faces includes that of their potentials, and spectra wouldn't show it as it stands. Members can differ in their site and coverage, and their own records have the known errors."], "members": [{"member": "bare monoclinic ZrO₂(-111)", "note": "1s of C in HNMe2, bonded to 3 H and N; its sort is unchecked against measurements", "r²SCAN": 291.22, "HSE06": 291.26, "PBEsol": 291.17}, {"member": "hydroxylated monoclinic ZrO₂(-111), with 4.5 bridging OH per nm²", "note": "1s of C in HNMe2, bonded to 3 H and N; its sort is unchecked against measurements", "r²SCAN": 290.64, "HSE06": 290.68, "PBEsol": 290.57}], "agreement": {"margin": 0.1, "all methods": {"on_each_member's_sign": {"agree": 2, "disagree": 0}, "on_each_pair's_order": {"agree": 1, "disagree": 0}}, "HSE06 against r²SCAN": {"on_each_member's_sign": {"agree": 2, "disagree": 0}, "on_each_pair's_order": {"agree": 1, "disagree": 0}, "mean_difference": 0.04, "mean_absolute_difference_as_percent_of_the_mean_size": 0.0, "mean_absolute_difference_in_changes_between_members_as_percent_of_their_mean_size": 0.0}, "PBEsol against r²SCAN": {"on_each_member's_sign": {"agree": 2, "disagree": 0}, "on_each_pair's_order": {"agree": 1, "disagree": 0}, "mean_difference": -0.06, "mean_absolute_difference_as_percent_of_the_mean_size": 0.0, "mean_absolute_difference_in_changes_between_members_as_percent_of_their_mean_size": 3.4}}}, {"quantity": "shift from free HNMe2's C bonded to 3 H and N, in eV", "methods_and_checks": ["Plane-wave PAW DFT in VASP 6.6.1, as the difference of total energies with and without a core hole, corrected on a surface for the hole's periodic images. Each functional takes the same structure, which r²SCAN+rVV10 in our DFT code relaxed, mostly from a learned potential's proposal. Each element's binding energies are tied to one measured line, so the functionals' agreement on their size shows little, and it's their changes between members that test them. The runs have a frozen core, and on our test molecules r²SCAN's 2p shifts of Al, Si, P and S were on average 6 to 7% larger than all-electron PySCF's, by up to 0.6 eV, and some metals' were off by as large a share or more. A small shift whose initial- and final-state parts nearly cancel can be off by a larger one. A member with unlike atoms of an element gives the sort that its note names. Unless the quantity names an element, that atom can be of another element from one member to the next, as the one that binds comes first. Outside metals each face has its own zero, its vacuum level, so a change of binding energy between faces includes that of their potentials, and spectra wouldn't show it as it stands. Members can differ in their site and coverage, and their own records have the known errors."], "members": [{"member": "bare monoclinic ZrO₂(-111)", "note": "1s of C in HNMe2, bonded to 3 H and N; counted from free HNMe2's C bonded to 3 H and N; its sort is unchecked against measurements", "r²SCAN": -0.18, "HSE06": -0.16, "PBEsol": -0.24}, {"member": "hydroxylated monoclinic ZrO₂(-111), with 4.5 bridging OH per nm²", "note": "1s of C in HNMe2, bonded to 3 H and N; counted from free HNMe2's C bonded to 3 H and N; its sort is unchecked against measurements", "r²SCAN": -0.76, "HSE06": -0.74, "PBEsol": -0.84}], "agreement": {"margin": 0.1, "all methods": {"on_each_member's_sign": {"agree": 2, "disagree": 0}, "on_each_pair's_order": {"agree": 1, "disagree": 0}}, "HSE06 against r²SCAN": {"on_each_member's_sign": {"agree": 2, "disagree": 0}, "on_each_pair's_order": {"agree": 1, "disagree": 0}, "mean_difference": 0.02, "mean_absolute_difference_as_percent_of_the_mean_size": 4.3, "mean_absolute_difference_in_changes_between_members_as_percent_of_their_mean_size": 0.0}, "PBEsol against r²SCAN": {"on_each_member's_sign": {"agree": 2, "disagree": 0}, "on_each_pair's_order": {"agree": 1, "disagree": 0}, "mean_difference": -0.07, "mean_absolute_difference_as_percent_of_the_mean_size": 14.9, "mean_absolute_difference_in_changes_between_members_as_percent_of_their_mean_size": 3.4}}}, {"quantity": "shift from the substrate's own line, of a surface atom that the species has changed, in eV", "methods_and_checks": ["Plane-wave PAW DFT in VASP 6.6.1, as the difference of total energies with and without a core hole, corrected on a surface for the hole's periodic images. Each functional takes the same structure, which r²SCAN+rVV10 in our DFT code relaxed, mostly from a learned potential's proposal. Each element's binding energies are tied to one measured line, so the functionals' agreement on their size shows little, and it's their changes between members that test them. The runs have a frozen core, and on our test molecules r²SCAN's 2p shifts of Al, Si, P and S were on average 6 to 7% larger than all-electron PySCF's, by up to 0.6 eV, and some metals' were off by as large a share or more. A small shift whose initial- and final-state parts nearly cancel can be off by a larger one. A member with unlike atoms of an element gives the sort that its note names. Unless the quantity names an element, that atom can be of another element from one member to the next, as the one that binds comes first. Outside metals each face has its own zero, its vacuum level, so a change of binding energy between faces includes that of their potentials, and spectra wouldn't show it as it stands. Members can differ in their site and coverage, and their own records have the known errors."], "members": [{"member": "bare monoclinic ZrO₂(-111)", "note": "3d5/2 of surface Zr bonded to 6 O, and to N of the species; its sort is unchecked against measurements", "r²SCAN": 0.11, "HSE06": 0.12, "PBEsol": 0.08}, {"member": "hydroxylated monoclinic ZrO₂(-111), with 4.5 bridging OH per nm²", "note": "3d5/2 of surface Zr bonded to 6 O, and to N of the species; its sort is unchecked against measurements", "r²SCAN": -0.27, "HSE06": -0.28, "PBEsol": -0.25}], "agreement": {"margin": 0.1, "all methods": {"on_each_member's_sign": {"agree": 1, "disagree": 0, "too_close_to_tell": 1}, "on_each_pair's_order": {"agree": 1, "disagree": 0}}, "HSE06 against r²SCAN": {"on_each_member's_sign": {"agree": 2, "disagree": 0}, "on_each_pair's_order": {"agree": 1, "disagree": 0}, "mean_difference": 0.0, "mean_absolute_difference_as_percent_of_the_mean_size": 5.3, "mean_absolute_difference_in_changes_between_members_as_percent_of_their_mean_size": 5.3}, "PBEsol against r²SCAN": {"on_each_member's_sign": {"agree": 1, "disagree": 0, "too_close_to_tell": 1}, "on_each_pair's_order": {"agree": 1, "disagree": 0}, "mean_difference": -0.005, "mean_absolute_difference_as_percent_of_the_mean_size": 13.2, "mean_absolute_difference_in_changes_between_members_as_percent_of_their_mean_size": 13.2}}}]}